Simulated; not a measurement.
{"formula": "Na3VOS3", "space_group": "Pnma", "property": "band gap", "method": {"name": "HSE06, without phonons or spin–orbit coupling, but for the values that name the coupling", "program": "dft", "known_error": "In our tests on 25 oxides of early transition metals to which it gave 2 to 4 eV, HSE06 missed the measured gap, mostly an edge of absorption, by 0.4 eV on average, and was usually too wide."}, "notes": ["HSE06's band edges were sought on its k-mesh, at points where the ground state's bands lie at or near their edges, and where its own levels pointed to a narrower gap. So a place that symmetry doesn't fix is usually taken from those bands, and is only rough.", "Coordinates of k are in the reciprocal axes of the conventional cell."], "structure": {"cell": {"a": 5.881, "b": 9.645, "c": 11.858}, "sites": [["Na", "4c", 0.2369, 0.25, 0.1314], ["Na", "8d", 0.2516, 0.0439, 0.8706], ["V", "4c", 0.1544, 0.25, 0.5467], ["O", "4c", 0.3731, 0.25, 0.9483], ["S", "4c", 0.25, 0.25, 0.3687], ["S", "8d", 0.2302, 0.5601, 0.1256]], "relaxed_in": "r²SCAN", "starting_structure": "a measured one from the Crystallography Open Database"}, "values": {"band_gap_eV": 2.85, "gap_type": "indirect", "valence_top_at": "Γ", "conduction_bottom_at": "zone-boundary point k = (0.5, 0, 0)", "least_direct_gap_eV": 2.96, "least_direct_gap_at": "near k = (0.25, 0, 0)", "band_gap_with_spin_orbit_eV": 2.85}, "ground_state": {"method": "r²SCAN", "program": "dft", "energy_above_hull_meV_per_atom": 0, "band_gap_eV": 2.12, "magnetic_order": "none"}, "notes_on_the_results": {"notes": ["Spin–orbit coupling doesn't change the gap in r²SCAN on this structure, and so is taken not to change HSE06's."]}, "run_times": {"this_property": ["HSE06 single point with band energies (32 atoms, 16 k-points, bands at 5 k-points): 31 s on 32 vCPUs (AMD EPYC).", "r²SCAN+SOC single point with band energies (32 atoms, 16 k-points, with a search for the band edges over many further k-points): 25 s on 16 vCPUs (AMD EPYC).", "Together these used 23 vCPU-minutes.", "Of these, the runs added for a study of the band edges with spin–orbit coupling (methods run: r²SCAN+SOC) used 6.7 vCPU-minutes.", "A calculation may also rest on runs that weren't added for it."]}}